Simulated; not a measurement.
{"formula": "WO2F2", "space_group": "Cc", "property": "orbital make-up of the electronic states", "method": {"name": "r²SCAN+rVV10, with Löwdin's projections of the states", "program": "our DFT code", "known_error": "In our tests on 61 crystals, our DFT code and VASP agreed within 0.05 eV on a centre and 1 point on a share nine times in ten, but another choice of orbitals often changes a share by 10 to 60% of itself, and typically moves a centre by 0.1 eV, or by 0.3 for an early metal's d and 0.7 for a metal's p."}, "notes": ["Our DFT code projects the states on free atoms' orbitals, made orthogonal by Löwdin's method, and our own script averages over energy, so counts and shares are approximate.", "A shell's centre is the mean energy of the middle 80% of its filled states, over all its element's atoms, and its marks are the means around their 10% and 90% points. Its count includes its share of the bonds, so a formally empty shell has one too.", "What a shell has below the lowest energy that is counted, as in the 2s bands of N, O and F, is left out, so its count can be short.", "Energies are from the valence-band top, and states are counted down to −12 eV. A shell may have gaps between its marks, so its centre is a mean and needn't be a level. Weight in a distant band can pull a mark far out, and the centre too.", "The shares of the highest filled and the lowest empty state are means over any states that are degenerate with them. Those within 0.3 eV can differ, since a flatter band nearby can outweigh that state.", "The rest of the states lies in shells that aren't named, such as most elements' outer s, or in no orbital, as between the atoms. Most metals' empty p shells aren't projected on, so their neighbours' counts and shares take in part of that weight.", "These states are calculated without spin–orbit coupling, which would split W 5d.", "The remaining notes are on the crystal's structure and ground state.", "The gap in r²SCAN+rVV10 is typically 20 to 30% too narrow, by our tests."], "structure": {"cell": {"a": 9.165, "b": 3.885, "c": 7.659, "beta": 114.66}, "sites": [["W", "4a", 0, 0.0606, 0], ["O", "4a", 0.0001, 0.0071, 0.2282], ["O", "4a", 0, 0.4917, 0.4801], ["F", "4a", 0.2183, 0.0084, 0.575], ["F", "4a", 0.2818, 0.4904, 0.857]], "relaxed_in": "r²SCAN+rVV10", "starting_structure": "a calculated one from the Open Quantum Materials Database"}, "values": {"filled_shells": {"W 5d": {"electrons_per_atom": 2.9, "centre_eV": -4.6, "lower_mark_eV": -6.2, "upper_mark_eV": -2.5}, "O 2p": {"electrons_per_atom": 4.7, "centre_eV": -2.67, "lower_mark_eV": -5.6, "upper_mark_eV": -0.9}, "F 2p": {"electrons_per_atom": 5.5, "centre_eV": -3.4, "lower_mark_eV": -5.4, "upper_mark_eV": -1.6}}, "shares_within_0.3_eV_of_the_valence_band_top_percent": {"O 2p": 99, "the rest": 1}, "shares_within_0.3_eV_of_the_conduction_band_bottom_percent": {"W 5d": 71, "O 2p": 25, "F 2p": 1, "the rest": 3}, "shares_of_the_highest_filled_state_percent": {"O 2p": 99, "the rest": 1}, "shares_of_the_lowest_empty_state_percent": {"W 5d": 72, "O 2p": 24, "F 2p": 1, "the rest": 2}}, "ground_state": {"method": "r²SCAN+rVV10", "program": "our DFT code", "energy_above_hull_meV_per_atom": 0, "magnetic_order": "none"}, "run_times": {"this_property": ["Our DFT code, r²SCAN+rVV10 single point with density of states (10 atoms, 8×8×8 k-mesh, 16×16×16 k-mesh for the density of states): 69 s on 16 vCPUs (AMD EPYC)."]}}